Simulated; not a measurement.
{"formula": "PbMoO4", "space_group": "I4_1/a", "property": "the elastic constants, and the bulk, shear and Young's moduli", "method": {"name": "small strains, starting from the crystal as relaxed in optB86b-vdW", "program": "VASP 6.6.1", "run_in": "optB86b-vdW", "as_run": ["VASP strained the relaxed crystal, in optB86b-vdW."], "in_general": "The cell is strained slightly along each independent direction, its atoms are relaxed, and the elastic constants are read from the stresses, in the ground state's own method and magnetic order. The moduli are Hill's means for a dense polycrystal at 0 K. They say how a perfect crystal gives at first, and nothing of when it yields or breaks. Our DFT code, VASP or ABINIT gives the forces and stresses, and our own scripts fit the constants to them. Outside our DFT code they also relax the atoms, and they correct VASP's stress for its cutoff."}, "notes": ["VASP strained the relaxed crystal, in optB86b-vdW."], "structure": {"origin_choice": 2, "cell": {"a": 5.455, "c": 12.103}, "sites": [["Pb", "4a", 0, 0.25, 0.125], ["Mo", "4b", 0, 0.25, 0.625], ["O", "16f", 0.1397, 0.0156, 0.7065]], "relaxed_in": "optB86b-vdW", "starting_structure": "a measured one from the Crystallography Open Database"}, "values": {"bulk_modulus_in_GPa": 74, "shear_modulus_in_GPa": 27, "Young's_modulus_in_GPa": 72}, "notes_on_the_results": {"notes": ["Elastic constants in GPa (atoms relaxed under strains of about 1%, x along a and y in the plane of a and b): C₁₁ = 112, C₁₂ = 68.8, C₁₃ = 53.2, C₃₃ = 95.4, C₄₄ = 27.0, C₆₆ = 40.6, C₁₆ = −12.7.", "A polycrystal, by Hill's mean: bulk modulus 73.7 GPa, shear modulus 26.8 GPa, Young's modulus 71.7 GPa, Poisson's ratio 0.34."]}, "run_times": {"this_calculation": ["The learned potential PET-OMat, finite-difference Hessian to precondition DFT's relaxation, 5 runs (12 atoms): 8 to 10 s each on 4 vCPUs (AMD EPYC), summing to 44 s.", "VASP, optB86b-vdW relaxation in a fixed cell for the elastic constants, 5 runs (12 atoms, 128 k-points): from 73 s (1 step) to 13 min (5 steps) on 16 vCPUs (AMD EPYC), summing to 43 min.", "Together these used 12 vCPU-hours."]}}